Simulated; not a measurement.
{"formula": "LaMoO5", "space_group": "P2_1/c", "property": "lattice thermal conductivity", "of": {"temperature_K": 300}, "method": {"name": "harmonic phonons by finite displacements in r²SCAN", "program": "Our DFT code for the forces and phonopy 4.13 for the interpolation, with our own scripts for the force constants and sums", "known_error": "In our tests of r²SCAN, 11 of 136 crystals with a measured structure had an imaginary mode, and in 7 crystals whose lowest mode was at 20i to 73i cm⁻¹, VASP's lay within 9 cm⁻¹ of it."}, "notes": ["The remaining notes are on the crystal's structure and ground state.", "The gap in r²SCAN is typically 20 to 30% too narrow, by our tests."], "caution": "Some of these results are doubtful; see the notes after them.", "values": {"conductivity_W_per_m_K": null}, "structure": {"cell": {"a": 5.417, "b": 13.11, "c": 7.163, "beta": 115.57}, "sites": [["La", "4e", 0.1591, 0.0686, 0.2844], ["Mo", "4e", 0.4157, 0.1329, 0.8544], ["O", "4e", 0.0466, 0.5516, 0.9859], ["O", "4e", 0.2142, 0.0564, 0.9497], ["O", "4e", 0.2844, 0.6601, 0.4278], ["O", "4e", 0.2613, 0.2495, 0.2577], ["O", "4e", 0.4842, 0.5749, 0.8299]], "relaxed_in": "r²SCAN", "starting_structure": "a calculated one from the Alexandria database"}, "ground_state": {"method": "r²SCAN", "program": "our DFT code", "energy_above_hull_meV_per_atom": 59, "magnetic_order": "none"}, "notes_on_the_results": {"notes": ["No conductivity was calculated, since the Boltzmann equation needs every phonon to be real.", "There are imaginary modes at 8 of the 8 wavevectors that were calculated. The lowest calculated mode is 48i cm⁻¹ at Γ. It has 83% of its kinetic energy on O and 14% on Mo. O moves furthest. So the crystal would distort at 0 K, unless zero-point motion prevents it. Heat can make such a structure stable, which harmonic phonons can't show."]}, "run_times": {"this_property": ["Our DFT code, r²SCAN single point, 191 runs: from 17 s (28 atoms, 48 k-points) to 56 s (56 atoms, 24 k-points) on 16 vCPUs (AMD EPYC), summing to 1.7 h.", "Our DFT code, r²SCAN DFPT permittivity and Born charges with their ground state (28 atoms, 40 k-points, further k-points of its own for the field's response): 23 s on 16 vCPUs (AMD EPYC).", "phonopy, phonon spectrum and thermal properties from given force constants (28 atoms): 8 s on 4 vCPUs (AMD EPYC).", "phonopy, phonon density of states from given force constants (28 atoms): 3 s on 4 vCPUs (AMD EPYC).", "Together these used 28 vCPU-hours."]}}